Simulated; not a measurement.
{"formula": "CsNiScS3", "space_group": "P2_1/m", "property": "plasma frequency and Fermi velocity", "method": {"name": "r²SCAN+rVV10", "program": "The DFT code and BoltzTraP2 26.3.1", "known_error": "In our tests on 28 metals, its plasma frequencies missed the measured ones by 13% in the median and were mostly too high, most of all in the magnets Fe and FeSn, at 1.7 and 2.6 times the measured."}, "notes": ["BoltzTraP2 interpolated the bands from 688 irreducible k-points. The sums over the Fermi surface are at 300 K, without spin–orbit coupling. The plasma frequency is Drude's, unscreened. All electrons are taken to have one mean free path λ, which isn't calculated. Correlations that make electrons heavier are left out.", "These are the figures of the magnetic order that is given, and can change much with that order.", "The remaining notes are on the crystal's structure and ground state.", "Without a U, r²SCAN+rVV10 can turn an insulating sulfide or selenide with moments into a metal, as r²SCAN did GaV₄S₈ in our tests, though most such metals had no gap in HSE06 either.", "r²SCAN+rVV10 can give a metal moments that are too large, or that the real one lacks, and can choose the wrong order."], "caution": "Some of these results are doubtful; see the notes after them.", "structure": {"cell": {"a": 9.13, "b": 3.765, "c": 9.434, "beta": 113.84}, "sites": [["Cs", "2e", 0.2184, 0.25, 0.2468], ["Ni", "2e", 0.0784, 0.25, 0.5998], ["Sc", "2e", 0.6665, 0.25, 0.1354], ["S", "2e", 0.1341, 0.25, 0.854], ["S", "2e", 0.5182, 0.25, 0.8452], ["S", "2e", 0.815, 0.25, 0.4475]], "relaxed_in": "r²SCAN+rVV10", "starting_structure": "a calculated one from the Alexandria database"}, "values": {"plasma_frequency_eV": 1.67, "rms_fermi_velocity_1e5_m_per_s": 3.27, "resistivity_times_mean_free_path_1e-16_ohm_m2": 60.5, "lowest_plasma_frequency_eV": 0.03, "highest_plasma_frequency_eV": 2.72, "resistivity_times_mean_free_path_along_best_axis_1e-16_ohm_m2": 24.1, "resistivity_times_mean_free_path_along_worst_axis_1e-16_ohm_m2": null}, "ground_state": {"method": "r²SCAN+rVV10", "program": "dft", "energy_above_hull_meV_per_atom": 62, "magnetic_order": "antiferromagnetic", "kind_of_order_is_decided_in_this_method": false}, "notes_on_the_results": {"notes": ["The plasma frequency is 2.72 eV along b, 1.00 along [101] and 0.03 at 2° from [10−1], with a root mean square of 1.67. On their own k-mesh, these sums have 0.25 states per eV and atom at the Fermi level.", "The resistivity times λ is 24.1 × 10⁻¹⁶ Ω m² along b, 123 along [101] and 98000 at 2° from [10−1], with a harmonic mean of 60.5. A product of over 999 isn't given as a value, since it is only rough, and the k-mesh's noise can make it far too low.", "A plasma frequency under 0.2 eV may be mostly the k-mesh's noise.", "The remaining notes are on the crystal's structure and ground state.", "The magnetic order is undecided, since the lowest states are too close to rank with confidence."]}, "run_times": {"this_property": ["r²SCAN+rVV10 single point with band energies, 8 runs (24 atoms, 160 k-points, spin-polarised): from 50 s (bands at 44 k-points) to 3.3 min (bands at 344 k-points) on 16 vCPUs (Intel Xeon), summing to 20 min.", "BoltzTraP2, band interpolation and Boltzmann transport, 4 runs (24 atoms, 14 bands): from 2 s (44 irreducible k-points) to 4 s (688 irreducible k-points) on 4 vCPUs (AMD EPYC), summing to 12 s.", "Together these used 5.2 vCPU-hours."]}}